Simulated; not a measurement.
{"material": "amorphous Sn₅₉In₂₇Ga₁₄ oxide", "nominal_atomic_percent": {"Ga": 5.01, "In": 9.66, "O": 64.22, "Sn": 21.11}, "how_its_cells_were_made": "The learned potential PET-MAD-S 1.6 cooled 6 melts of about 100 atoms (starting temperature 3400 to 3700 K) at 75 to 81 K/ps, with its pressure corrected to DFT's, to 45% of their starting temperature, and then to 300 K in a few ps. VASP, in r²SCAN+rVV10 without spin, then relaxed each glass's atoms and volume at 0 K. Springs kept the hot anions from pairing. So fast a quench leaves more disorder than a real glass has, and the composition may really crystallise or unmix.", "cell": "Number 4 of 6. One cell's values scatter about the glass's.", "atoms_in_the_cell": {"Ga": 5, "In": 9, "O": 63, "Sn": 21}, "structure": {"method": "A learned potential's quench, last relaxed in r²SCAN+rVV10 by our DFT code.", "cubic_cell_side_angstrom": 10.757, "positions_angstrom": {"Ga": [[2.89, 5.9, 3.16], [1.74, 9.08, 9.43], [8.79, 0.03, 4.26], [0.93, 3.09, 5.59], [4.08, 0.07, 8.49]], "In": [[6.51, 5.05, 3.66], [0.91, 0.75, 3.22], [8.21, 7.75, 3.91], [5.61, 3.52, 7.59], [3.43, 8.69, 1.8], [10.57, 0.22, 6.87], [8.31, 3.0, 5.7], [4.72, 7.95, 5.18], [10.33, 6.3, 9.87]], "O": [[1.31, 1.59, 1.36], [0.21, 3.19, 9.37], [6.23, 7.13, 4.07], [6.67, 2.07, 6.6], [3.39, 9.04, 8.34], [4.62, 9.96, 4.79], [0.36, 9.38, 8.16], [6.48, 4.76, 5.89], [7.65, 9.94, 10.08], [5.94, 8.18, 9.66], [8.99, 7.54, 0.21], [9.54, 0.95, 2.81], [1.82, 4.15, 6.81], [3.37, 6.64, 1.51], [6.77, 1.18, 1.62], [0.27, 6.37, 7.9], [7.53, 3.17, 3.81], [10.69, 10.24, 0.2], [5.56, 9.22, 1.82], [8.85, 6.82, 5.81], [0.99, 1.87, 6.97], [1.11, 10.44, 5.01], [2.31, 0.79, 9.21], [3.46, 0.0, 2.37], [9.43, 1.24, 5.49], [8.71, 9.59, 7.06], [4.95, 4.41, 0.1], [6.09, 7.71, 6.97], [4.2, 2.23, 1.57], [8.76, 4.91, 10.12], [2.82, 9.66, 0.09], [1.06, 9.48, 2.39], [8.44, 9.03, 2.18], [3.65, 6.75, 6.59], [0.97, 5.28, 0.28], [2.94, 7.79, 3.83], [4.38, 4.81, 3.76], [1.88, 2.41, 4.16], [9.11, 2.14, 0.24], [6.51, 6.58, 1.17], [3.08, 6.42, 9.36], [4.9, 1.79, 4.16], [3.95, 1.34, 7.11], [3.83, 3.84, 8.36], [5.79, 10.36, 7.64], [0.07, 7.15, 2.89], [6.12, 5.6, 8.61], [1.52, 5.49, 4.45], [8.5, 5.78, 3.27], [2.4, 4.28, 2.12], [4.76, 0.94, 10.13], [2.52, 3.17, 10.41], [7.03, 3.8, 1.33], [9.17, 1.25, 8.41], [9.64, 9.15, 4.55], [6.97, 0.02, 4.36], [0.87, 7.84, 10.53], [8.44, 7.31, 8.39], [8.58, 4.21, 7.42], [10.17, 3.93, 5.03], [6.85, 3.05, 9.43], [10.16, 3.73, 2.15], [0.87, 7.74, 5.93]], "Sn": [[4.56, 7.28, 8.42], [5.75, 2.45, 0.31], [7.16, 9.06, 8.24], [3.07, 5.15, 0.13], [2.98, 0.89, 0.46], [9.96, 7.96, 7.11], [5.44, 0.69, 5.89], [8.39, 2.5, 2.16], [5.45, 0.17, 2.94], [10.39, 5.23, 3.51], [0.97, 8.61, 4.19], [6.81, 5.22, 10.56], [10.37, 8.55, 1.26], [7.1, 8.42, 0.73], [8.95, 3.18, 9.08], [2.24, 2.67, 8.35], [0.68, 3.34, 0.6], [7.49, 6.01, 7.07], [9.23, 0.34, 10.15], [3.56, 3.03, 3.28], [1.78, 6.06, 6.55]]}}, "density": {"method": "The volume that VASP's r²SCAN+rVV10 gave after the learned potential's quench.", "known_error": "It was 4% from the measured density (root mean square) in 45 oxide glasses and dense films.", "g_per_cm3": 6.51}, "thermal_conductivity": {"method": "Calculated by the harmonic theory of Allen and Feldman, in r²SCAN+rVV10 without spin, by our plane-wave PAW DFT code. That relaxed the cell's atoms again at its volume, to 0.003 eV/Å, and found its force constants by perturbation theory, at 500 eV and Γ. They were interpolated to 4×4×4 wavevectors, with the long-ranged forces of the Born charges. A mode's diffusivity sums its couplings to the others by the heat flux, and we gave that sum's delta function a Gaussian's standard deviation of 1.1 meV, which is four spacings of the lower half of the modes. The modes have Bose–Einstein statistics, and the structure is frozen at every temperature. Anharmonicity, the long free paths of sound waves, any electrons' heat and a film's interfaces are left out.", "known_error": "It usually reads low, and it failed its check on films. For about 55 bulk oxide glasses at room temperature, it gave a median 0.8 of the measured value, and 0.65 to 1.1 for eight in ten. About a quarter of those were measured as diffusivities, which we multiplied by our own heat capacities. For 19 oxide and nitride films the median was 0.8 too, but that range was 0.5 to 1.6, and it predicted the changes between one laboratory's films no better than assuming none. In–Zn and In–Ga–Zn oxides read 0.45 to 0.75, and no oxide of Hf or Zr could be checked. Other temperatures are nearly unchecked, and the cold values can be much lower still, as Si₃N₄'s was at 100 K.", "at_300_k_w_per_m_k": 0.785, "along_x_y_and_z_at_300_k_w_per_m_k": [0.765, 0.798, 0.792], "by_temperature_w_per_m_k": {"100 K": 0.435, "150 K": 0.573, "200 K": 0.67, "250 K": 0.737, "300 K": 0.785, "400 K": 0.843, "500 K": 0.875, "600 K": 0.895}}, "dielectric_response": {"method": "Perturbation theory in r²SCAN+rVV10 by our DFT code, on a shifted 2×2×2 mesh, with the ions' part from the harmonic modes at Γ. One soft mode can dominate that part in a cell.", "known_error": "These weren't themselves checked against measurements. In 356 oxide cells both constants were a median 2% above those of a method in VASP, whose static constant erred by about 25% against measured oxides. That one was 1.6 to 1.8 times too high for five of nine films with much La or Zr, and only 0.4 to 0.6 of the four highest measured constants, those of Nb₂O₅, SrTa₂O₆, LaLuO₃ and a bismuth borate.", "electronic_dielectric_constant": 4.26, "static_dielectric_constant": 17.1, "mean_born_charges_e": {"Ga": 3.08, "In": 3.38, "O": -2.08, "Sn": 4.06}}, "run_times": ["r²SCAN+rVV10 relaxation, perturbation theory with a field and Allen–Feldman sums in our DFT code (98 atoms): 562 s on 16 vCPUs (AMD EPYC)."]}